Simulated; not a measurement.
{"material": "amorphous SiO₂/largely crystalline HfO₂ with an oxide layer of 50% Ga and 50% Yb", "family": "dipole layers between amorphous silica and largely crystalline hafnia", "design": {"dopant": "Ga", "codopant": "Yb", "share": 50}, "added_cations_1e14_per_cm2": {"Ga": 3.63, "Yb": 3.63}, "method": "Learned potentials made this structure. NEP89 quenched the two films, and PET-MAD relaxed them, and then, with every mass set to 25 u, melted the middle of the stack at 5000 K, held it at 3200 K for 4.5 ps, cooled it to 1400 K in 9 ps and then to 100 K, and relaxed it. r²SCAN in VASP at 420 eV (PAW, Γ point, dipole correction) then relaxed it for up to 12 steps, towards 0.12 eV/Å. Atoms tagged 0 stayed where the potentials put them, and those tagged 2 moved as one body. A threshold shift is the vacuum step of a blank, which is the same stack with a layer of HfO₂, less this stack's. The learned potential is poor for open 4f shells, so it melted Lu in place of Yb, and only the DFT relaxation tells the two apart. There Yb is trivalent, with its 4f electrons held in the core, so their levels are left out of the gap. Our DFT code has no PAW file of Eu, Gd or Yb with 4f in the core, so VASP calculated these cells. The undoped ones are our DFT code's.", "check_against_measurements": "This method missed its check: for six elements, differences between mean shifts were 0.32 V off, where 0.25 was allowed and predicting no change gives 0.44. That supports a large change's direction, and not its size. The other quantities are unchecked. No measured shift was compared for Ga. No measured shift was compared for Yb.", "limits": "There is no silicon channel, gate metal or fixed charge, and the layer was put at the interface by hand. The potentials have no explicit long-range electrostatics. PET-MAD's energies favour large dipoles more than r²SCAN's do, so it probably exaggerates differences between layers. The slab's free faces can set its gap. The melt's height is fixed by an assumed volume for each oxide, which the added thickness mostly repeats.", "note": "This is one small glass. Its step scatters from glass to glass by 0.6 to 1.2 V, depending on the layer, so only the mean of many is a prediction. A state's shares are of its weight inside VASP's PAW spheres, and another division would give other shares.", "zero_of_the_shifts": "The blank only adds HfO₂ to HfO₂, which should shift nothing, yet its vacuum step lies 0.26 ± 0.05 V from that of the stack with no layer, for an unknown cause. So the zero of these shifts is unsure by about that much, and those from the blank were mostly more negative than the measured ones.", "threshold_shift_of_all_cells_V": {"mean": 0.029, "standard_error": 0.077, "cells": 128, "mean_from_the_stack_with_no_layer": 0.294}, "r2SCAN": {"vacuum_step_hafnia_less_silica_eV": -1.795, "slab_gap_eV": 4.111, "highest_filled_state_shares": {"O": 0.96, "Si": 0.01, "Hf": 0.0, "Ga": 0.01, "Yb": 0.02}, "lowest_empty_state_shares": {"O": 0.14, "Si": 0.0, "Hf": 0.86, "Ga": 0.0, "Yb": 0.0}, "threshold_shift_V": 0.827, "largest_force_left_eV_per_angstrom": 0.335, "dopants": {"Ga": {"effective_coordination_number": 4.25, "oxygen_bond_angstrom": 1.883, "share_of_its_oxygens_on_Si": 0.59, "share_of_its_oxygens_on_Hf": 0.47}, "Yb": {"effective_coordination_number": 5.1, "oxygen_bond_angstrom": 2.202, "share_of_its_oxygens_on_Si": 0.55, "share_of_its_oxygens_on_Hf": 0.65}}, "Si_O_Si_bridges": 38, "oxygens_on_one_Si": 20, "O_O_bonds": 0}, "structure_from_the_learned_potentials": {"cell_angstrom": [10.5, 10.5, 29.0], "elements": "O O O Si O O Si O O Si Si Si O O Si Si O Si O Si O Si Si Si O O Si O Si O O O Si Si O O Si O O Si O O Si O O O O O O O O O O Si O Si Si O O Si O O O O O O O O Si O O O O Hf Hf O O O O O O O O Hf Hf O O Hf O O O Hf O O O O Hf Hf O O O O Hf O Hf O O O Hf O Hf Hf O O O O O Hf Hf Hf O O O Hf Hf O O Hf O Hf O O O Hf O Hf O O O O Hf O Hf O Ga O Ga Ga O O O O O O O Yb O Ga Yb Yb Yb O O O", "tags": "01101111001111000100001000001101110101111011110100001100111001111000101021211221222121121211111111222211122221221211122112212211122222112112221111111111111111111111", "positions_angstrom": [[9.99, 1.163, 5.422], [5.62, 2.086, 10.097], [3.408, 5.876, 15.142], [6.334, 0.602, 7.212], [0.018, 8.468, 9.362], [1.807, 7.129, 10.876], [9.353, 3.505, 10.928], [8.569, 9.314, 12.952], [8.33, 4.993, 7.915], [7.31, 4.896, 9.179], [1.184, 2.763, 8.876], [4.301, 8.84, 9.81], [7.385, 0.349, 11.176], [0.141, 3.112, 10.034], [10.016, 8.405, 7.803], [2.273, 7.023, 7.032], [2.165, 5.665, 6.134], [10.054, 6.908, 16.468], [5.89, 4.426, 8.498], [10.462, 2.546, 6.211], [2.137, 4.033, 8.204], [7.879, 7.685, 5.989], [5.348, 6.365, 11.168], [8.198, 4.75, 6.298], [9.816, 9.944, 7.302], [5.176, 10.099, 6.66], [4.969, 8.501, 6.882], [7.59, 0.715, 6.194], [6.887, 2.25, 14.724], [6.731, 5.996, 10.327], [8.616, 7.689, 7.426], [5.672, 2.705, 13.72], [0.83, 4.901, 12.138], [7.391, 10.363, 12.744], [2.608, 6.528, 8.557], [8.021, 3.756, 10.065], [9.007, 10.452, 5.977], [1.03, 3.566, 13.09], [4.139, 5.576, 10.444], [6.332, 0.633, 10.009], [2.358, 9.021, 16.129], [3.49, 7.952, 6.438], [4.885, 6.376, 14.396], [10.163, 8.291, 15.645], [9.146, 2.42, 12.055], [3.53, 1.949, 12.184], [8.546, 9.016, 5.225], [9.809, 4.96, 11.587], [6.987, 0.029, 8.577], [0.841, 7.789, 7.081], [8.214, 6.169, 5.455], [1.482, 3.083, 5.851], [4.902, 7.928, 11.001], [4.125, 2.137, 13.634], [6.249, 7.796, 6.144], [5.566, 3.624, 7.099], [2.603, 5.948, 10.088], [1.096, 5.992, 13.344], [2.35, 1.767, 9.408], [2.477, 4.132, 6.619], [10.492, 2.224, 7.794], [5.9, 9.845, 12.974], [4.837, 10.35, 10.128], [2.706, 9.124, 9.668], [5.259, 6.085, 12.808], [5.664, 2.043, 7.412], [4.088, 3.887, 6.471], [4.992, 8.235, 8.471], [1.304, 8.605, 10.39], [6.736, 4.058, 6.051], [1.87, 4.733, 10.885], [9.41, 3.754, 5.868], [3.626, 0.378, 21.761], [8.904, 0.508, 19.623], [2.213, 5.635, 22.246], [4.822, 7.619, 17.539], [2.588, 9.189, 20.057], [8.834, 2.136, 23.726], [8.836, 9.132, 23.727], [10.205, 7.298, 18.076], [1.098, 0.385, 21.961], [6.349, 3.886, 21.961], [0.776, 9.136, 23.773], [1.7, 4.636, 14.772], [10.13, 0.384, 23.353], [2.51, 7.023, 18.028], [4.423, 7.956, 14.629], [2.214, 9.135, 22.246], [7.696, 3.809, 17.896], [8.835, 5.636, 23.728], [4.751, 0.598, 17.911], [8.934, 3.94, 19.667], [4.984, 2.192, 19.902], [6.212, 9.554, 15.99], [7.661, 5.584, 20.093], [8.2, 3.194, 14.989], [3.816, 7.434, 19.529], [6.34, 2.164, 18.322], [8.877, 7.379, 21.768], [3.584, 9.133, 23.719], [8.878, 0.38, 21.77], [0.775, 2.136, 23.774], [0.804, 10.078, 16.419], [5.126, 9.123, 19.662], [1.152, 5.607, 18.514], [6.35, 0.387, 21.96], [3.624, 3.882, 21.763], [1.096, 3.885, 21.958], [4.877, 7.385, 23.348], [2.317, 3.872, 18.183], [7.466, 9.136, 22.254], [2.212, 2.136, 22.245], [8.262, 9.132, 20.114], [6.023, 2.135, 23.774], [4.935, 5.674, 19.4], [10.269, 3.895, 18.041], [8.797, 5.894, 16.292], [4.877, 0.384, 23.346], [10.13, 3.884, 23.352], [1.023, 2.219, 18.497], [7.642, 2.2, 20.052], [1.099, 7.384, 21.96], [6.351, 7.386, 21.962], [3.896, 3.957, 19.564], [4.877, 3.885, 23.347], [6.024, 5.635, 23.775], [7.395, 7.516, 18.156], [6.246, 9.186, 17.847], [5.972, 5.846, 15.435], [7.464, 2.136, 22.252], [3.582, 2.133, 23.716], [3.584, 5.636, 23.718], [0.777, 5.634, 23.772], [10.13, 7.384, 23.352], [10.121, 2.2, 19.947], [8.786, 7.214, 19.614], [3.626, 7.381, 21.761], [2.391, 1.898, 19.951], [7.442, 0.396, 18.241], [8.875, 3.883, 21.77], [7.465, 5.636, 22.254], [6.024, 9.137, 23.774], [3.874, 0.278, 19.733], [0.905, 9.381, 11.714], [5.129, 9.666, 14.567], [10.357, 0.325, 18.168], [3.844, 1.728, 10.421], [3.336, 7.504, 16.328], [3.236, 3.142, 14.642], [6.202, 1.981, 16.164], [0.205, 3.477, 15.538], [2.461, 5.625, 20.132], [4.089, 0.773, 14.605], [1.955, 1.225, 16.984], [4.912, 3.592, 17.755], [6.258, 5.72, 17.512], [0.894, 5.942, 16.302], [9.102, 4.067, 16.405], [3.896, 2.006, 16.445], [9.952, 2.181, 13.904], [10.437, 8.902, 13.465], [0.258, 0.241, 14.633], [10.188, 5.607, 19.926], [7.688, 1.041, 13.914]]}, "structure_after_r2SCAN": {"cell_angstrom": [10.5, 10.5, 29.0], "elements": "O O O Si O O Si O O Si Si Si O O Si Si O Si O Si O Si Si Si O O Si O Si O O O Si Si O O Si O O Si O O Si O O O O O O O O O O Si O Si Si O O Si O O O O O O O O Si O O O O Hf Hf O O O O O O O O Hf Hf O O Hf O O O Hf O O O O Hf Hf O O O O Hf O Hf O O O Hf O Hf Hf O O O O O Hf Hf Hf O O O Hf Hf O O Hf O Hf O O O Hf O Hf O O O O Hf O Hf O Ga O Ga Ga O O O O O O O Yb O Ga Yb Yb Yb O O O", "tags": "01101111001111000100001000001101110101111011110100001100111001111000101021211221222121121211111111222211122221221211122112212211122222112112221111111111111111111111", "positions_angstrom": [[9.99, 1.163, 5.422], [5.718, 2.045, 10.12], [3.597, 5.574, 14.941], [6.334, 0.602, 7.212], [0.028, 8.454, 9.358], [1.825, 7.155, 10.882], [9.341, 3.425, 10.912], [8.735, 8.97, 12.757], [8.33, 4.993, 7.915], [7.31, 4.896, 9.179], [1.197, 2.755, 8.861], [4.316, 8.826, 9.81], [7.502, 0.178, 11.103], [0.147, 3.097, 10.015], [10.016, 8.405, 7.803], [2.273, 7.023, 7.032], [2.165, 5.665, 6.134], [10.324, 6.564, 16.282], [5.89, 4.426, 8.498], [10.462, 2.546, 6.211], [2.137, 4.033, 8.204], [7.879, 7.685, 5.989], [5.378, 6.327, 11.088], [8.198, 4.75, 6.298], [9.816, 9.944, 7.302], [5.176, 10.099, 6.66], [4.969, 8.501, 6.882], [7.59, 0.715, 6.194], [7.133, 1.947, 14.522], [6.762, 6.047, 10.245], [8.616, 7.689, 7.426], [5.895, 2.376, 13.529], [0.867, 4.754, 12.083], [7.576, 10.05, 12.608], [2.608, 6.528, 8.557], [8.009, 3.76, 10.08], [9.007, 10.452, 5.977], [1.184, 3.362, 12.916], [4.139, 5.546, 10.408], [6.399, 0.582, 10.023], [2.579, 8.688, 15.982], [3.49, 7.952, 6.438], [5.08, 6.089, 14.258], [10.404, 7.961, 15.486], [9.182, 2.267, 11.973], [3.636, 1.702, 12.096], [8.546, 9.016, 5.225], [9.814, 4.842, 11.644], [6.987, 0.029, 8.577], [0.841, 7.789, 7.081], [8.214, 6.169, 5.455], [1.482, 3.083, 5.851], [4.865, 7.876, 10.992], [4.332, 1.84, 13.5], [6.249, 7.796, 6.144], [5.566, 3.624, 7.099], [2.609, 5.961, 10.077], [1.195, 5.789, 13.318], [2.377, 1.747, 9.35], [2.477, 4.132, 6.619], [10.492, 2.224, 7.794], [6.085, 9.537, 12.844], [4.88, 10.321, 10.135], [2.731, 9.131, 9.617], [5.421, 5.898, 12.673], [5.664, 2.043, 7.412], [4.088, 3.887, 6.471], [4.992, 8.235, 8.471], [1.337, 8.63, 10.345], [6.736, 4.058, 6.051], [1.853, 4.731, 10.795], [9.41, 3.754, 5.868], [3.991, 0.02, 21.494], [9.216, 0.158, 19.376], [2.579, 5.277, 21.979], [5.115, 7.305, 17.358], [2.916, 8.841, 19.808], [9.2, 1.778, 23.459], [9.201, 8.774, 23.46], [10.51, 6.949, 17.882], [1.464, 0.027, 21.694], [6.715, 3.528, 21.694], [1.142, 8.778, 23.506], [1.919, 4.323, 14.603], [10.495, 0.026, 23.086], [2.811, 6.653, 17.83], [4.643, 7.665, 14.53], [2.58, 8.776, 21.98], [8.037, 3.43, 17.667], [9.2, 5.278, 23.461], [5.054, 0.27, 17.677], [9.272, 3.579, 19.426], [5.31, 1.845, 19.661], [6.537, 9.207, 15.8], [7.997, 5.217, 19.836], [8.447, 2.895, 14.76], [4.141, 7.099, 19.29], [6.663, 1.811, 18.09], [9.243, 7.021, 21.502], [3.95, 8.774, 23.452], [9.243, 0.022, 21.503], [1.141, 1.778, 23.507], [1.05, 9.773, 16.203], [5.445, 8.794, 19.446], [1.469, 5.238, 18.304], [6.716, 0.029, 21.694], [3.99, 3.524, 21.496], [1.462, 3.527, 21.691], [5.243, 7.027, 23.081], [2.656, 3.497, 17.944], [7.831, 8.778, 21.987], [2.578, 1.778, 21.979], [8.569, 8.78, 19.866], [6.389, 1.777, 23.508], [5.254, 5.351, 19.189], [10.613, 3.546, 17.837], [9.07, 5.539, 16.115], [5.242, 0.026, 23.08], [10.495, 3.526, 23.085], [1.336, 1.87, 18.275], [7.975, 1.852, 19.808], [1.465, 7.026, 21.693], [6.716, 7.028, 21.696], [4.23, 3.624, 19.334], [5.243, 3.526, 23.08], [6.39, 5.276, 23.508], [7.699, 7.162, 17.936], [6.561, 8.838, 17.647], [6.167, 5.503, 15.265], [7.83, 1.778, 21.986], [3.948, 1.775, 23.45], [3.95, 5.278, 23.451], [1.143, 5.276, 23.506], [10.495, 7.026, 23.085], [10.442, 1.838, 19.712], [9.096, 6.86, 19.376], [3.992, 7.022, 21.495], [2.719, 1.544, 19.713], [7.743, 0.046, 18.022], [9.24, 3.525, 21.503], [7.83, 5.278, 21.988], [6.39, 8.779, 23.507], [4.194, -0.067, 19.48], [0.974, 9.448, 11.653], [5.353, 9.377, 14.457], [10.635, -0.01, 17.931], [3.909, 1.657, 10.309], [3.587, 7.187, 16.155], [3.455, 2.856, 14.508], [6.462, 1.683, 15.969], [0.469, 3.081, 15.353], [2.79, 5.245, 19.893], [4.322, 0.491, 14.492], [2.246, 0.877, 16.78], [5.266, 3.298, 17.572], [6.55, 5.362, 17.305], [1.153, 5.576, 16.132], [9.38, 3.699, 16.198], [4.16, 1.764, 16.304], [10.177, 1.851, 13.683], [10.609, 8.55, 13.294], [0.43, -0.098, 14.456], [10.508, 5.251, 19.697], [7.925, 0.7, 13.783]]}, "run_times": ["melt and quench of 2 cells with the learned potential PET-MAD, 64 runs (164 atoms): 2,583 to 5,877 s each on 4 vCPUs (AMD EPYC, Intel Xeon).", "r²SCAN relaxation in VASP, 128 runs (164 atoms): 961 to 6,635 s each on 16 vCPUs (AMD EPYC, Intel Xeon).", "HSE06 single point in VASP, 4 runs (164 atoms): 1,147 to 1,885 s each on 16 vCPUs (AMD EPYC, Intel Xeon)."]}